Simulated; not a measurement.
{"formula": "ZrNiBi", "space_group": "F-43m", "property": "dilute substitutional solute", "of": {"solute": "Cu"}, "method": {"name": "r²SCAN supercell, relaxed in a fixed cell and corrected for its strain", "program": "dft", "known_error": "In pure non-magnetic metals, plain r²SCAN missed 22 measured heats of solution by 0.13 eV on average and up to 0.5, 32 changes of volume by 0.6 Å³ and up to 3.8, with transition metals' the worst, and 18 bindings with a vacancy by 0.07 eV and up to 0.2, and all three heats at saturation were 0.3 to 0.7 eV too high; no compound was checked."}, "notes": ["One atom of Cu took the place of one of Bi or Zr or Ni in a supercell of 48 atoms that repeats every 10.8 Å, and the atoms were relaxed in the fixed cell. Each of three unlike sites was calculated.", "The values leave out spin–orbit coupling.", "The remaining notes are on the crystal's structure and ground state.", "A real form can lie above another if it is made at high pressure or temperature. DFT can also misrank two forms, as r²SCAN puts rutile above anatase, and hcp Co above bcc."], "values": {"replaces": "Bi", "heat_of_solution_from_its_element_eV": -1.45, "chemical_potential_of_the_replaced_atom_for_that_heat_from_its_element_eV": -0.38, "heat_of_solution_at_saturation_eV": -1.3, "change_of_volume_Å3_per_solute_atom": -11.9}, "structure": {"cell": {"a": 6.24}, "sites": [["Zr", "4a", 0, 0, 0], ["Ni", "4c", 0.25, 0.25, 0.25], ["Bi", "4b", 0.5, 0.5, 0.5]], "relaxed_in": "r²SCAN", "starting_structure": "a calculated one from the Materials Project"}, "ground_state": {"method": "r²SCAN", "program": "dft", "energy_above_hull_meV_per_atom": 88, "magnetic_order": "none"}, "notes_on_the_results": {"notes": ["Its heat of solution on Bi is −1.45 eV, counted from fcc Cu (space group Fm-3m), so dissolving it gives off heat. By these energies the host lies above a mixture of other phases, and so can't grow in equilibrium. The conditions that those would set stand in for its growth, with a chemical potential, counted from the element at 0 K, of −0.38 eV for Bi. The heat would be −0.28 eV on Zr and 1.00 eV on Ni. At saturation the heat on Bi is −1.30 eV, with chemical potentials, counted from the elements at 0 K, of −0.15 eV for Cu and −0.38 eV for Bi, in equilibrium with solid ZrNi₃ from the Materials Project, solid Zr₅NiBi₃ (structure by analogy), solid Zr₃Ni₄Bi₄ from OQMD and solid Zr₅CuBi₃ from the Materials Project. That heat depends on how stable solid Zr₅NiBi₃ and solid Zr₃Ni₄Bi₄ really are, for which only a predicted structure was used. With little or no cost even then, it may dissolve far beyond the dilute limit, or form a compound that isn't listed. The host lies 88 meV per atom above its competing phases of other formulas, and is taken as level with them for the chemical potentials, which is a convention: setting them by the host and some of those phases could move a heat by many times that much.", "With the Cu on Bi, relaxing moves the nearest atoms: 4 Ni by 0.01 Å outwards; 6 Zr by 0.24 Å inwards. The Cu stays on the site, and as nearest neighbours has 4 Ni at 2.71 Å and 6 Zr at 2.88 Å. By the cell's stress and the host's bulk modulus, each atom of Cu would shrink the crystal by 11.9 Å³, or 59% of a mean atom's volume. For the fixed cell's strain, 0.03 eV has been taken off its energy there. The Cu has next to no moment.", "On Zr the Cu would change the volume by −6.6 Å³, and has 4 Ni at 2.77 Å and 6 Bi at 2.99 Å. On Ni it would change the volume by +3.9 Å³, and has 4 Bi at 2.72 Å and 4 Zr at 2.74 Å.", "No site between the atoms was calculated. Each cell was relaxed again after the Cu had been pushed 0.3 Å off its place, so that no symmetry could hold it. That gained no more than 0.02 eV. A lower form may still have been missed. Zero-point motion and the entropy of vibrations are left out.", "The remaining notes are on the crystal's structure and ground state.", "Another structure of this formula, one from Alexandria in space group Pmma, lies 43 meV per atom below the crystal."]}, "run_times": {"this_property": ["Choice of a supercell: 3 s on 16 vCPUs (AMD EPYC).", "r²SCAN single point, 3 runs (3 atoms, 3,456 k-points): 13 to 17 s each on 4 vCPUs (Intel Xeon), summing to 46 s.", "r²SCAN single point, 6 runs (48 atoms): from 19 s to 64 s (both of those: 3×3×3 k-mesh, spin-polarised) on 16 vCPUs, summing to 4.4 min.", "r²SCAN relaxation in a fixed cell, 9 runs (48 atoms, 3×3×3 k-mesh): from 15 s (4 steps) to 3.7 min (5 steps) on 16 vCPUs, summing to 10 min.", "Together these used 4.0 vCPU-hours.", "Its runs, timed or not, include those on the perfect crystal, but not any shared ones behind its elements' energies and its competing phases."]}}